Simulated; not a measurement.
{"formula": "MgMnSiO4", "space_group": "Pnma", "property": "refractive index and optical absorption", "method": {"name": "r²SCAN+U by independent particles, moved to HSE06's gap, without excitons, local fields, phonons or spin–orbit coupling", "program": "dft", "known_error": "We have no test on magnets, and in our tests on 54 other crystals with direct gaps over 1.2 eV, it missed the refractive index measured below the gap by 3% on average."}, "notes": ["In a magnet one shift for all transitions is crude, and those within an ion's own shell, which colour many such crystals, are missing.", "The onsets share the error of HSE06's gap. We have no test on such salts of divalent manganese, and in our tests on ten ionic halides without moments, to which it gave 4 to 6 eV, HSE06 was 1.1 to 2.6 eV narrower than the measured band gap.", "The remaining notes are on the crystal's structure and ground state.", "In our tests on oxides of divalent Mn or Ni, the gap in r²SCAN with a U was mostly too narrow, by up to 1.8 eV.", "r²SCAN+U can choose the wrong magnetic order, or give one to a crystal that really has none."], "values": {"refractive_index_at_long_wavelengths": 1.7, "electronic_permittivity": 2.89, "refractive_index_at_589_nm": 1.72, "refractive_index_at_589_nm_by_polarisation": {"along a": 1.71, "along b": 1.72, "along c": 1.72}, "birefringence_at_long_wavelengths": 0.004, "birefringence_at_589_nm": 0.005, "abbe_number": 59, "onset_of_direct_absorption_at_1_per_μm_eV": 5.46, "onset_above_band_gap_eV": 0.91, "onset_of_direct_absorption_at_10_per_μm_eV": 6.43, "direct_absorption_at_589_nm_per_μm": 0, "efficiency_of_an_ideal_solar_cell_0.5_μm_thick_by_direct_absorption_percent": 0.0}, "structure": {"cell": {"a": 10.541, "b": 6.136, "c": 4.787}, "sites": [["Mg", "4a", 0, 0, 0], ["Mn", "4c", 0.221, 0.25, 0.4852], ["Si", "4c", 0.4108, 0.25, 0.9212], ["O", "4c", 0.0515, 0.25, 0.7338], ["O", "4c", 0.4159, 0.25, 0.2585], ["O", "8d", 0.1567, 0.537, 0.2766]], "relaxed_in": "r²SCAN+U (U = 1.7 eV on Mn)", "starting_structure": "a calculated one from the Materials Project"}, "ground_state": {"method": "r²SCAN+U", "program": "dft", "energy_above_hull_meV_per_atom": 0, "magnetic_order": "antiferromagnetic"}, "notes_on_the_results": {"notes": ["Every transition is moved up by 0.97 eV, which makes the least direct gap 4.61 eV, as in HSE06. The band gap in HSE06 is 4.55 eV, and without phonons nothing is absorbed between the two.", "The transition across r²SCAN+U's least direct gap, at Γ, is weak: its Kane energy 2|p|²/m is 0.11 eV, as a mean over polarisations (0.00 along a, 0.33 along b and 0.00 along c). That is summed over the 2 transitions within about 0.03 eV of the lowest. The first transition at that point whose mean Kane energy is 1 eV or more lies 2.34 eV higher.", "Direct absorption that is under 1 per μm, but can still matter in a thick piece, begins at the least direct gap of 4.61 eV.", "Some polarisation reaches 1 per μm at 5.15 eV, and at 5.83 eV all of them do, a spread of 0.68 eV. By axis, it is first reached at 5.41 eV along a, 5.15 eV along b and 5.83 eV along c.", "Up to 12 eV, the mean ε₂, smoothed by 0.1 eV, has peaks of 0.57 at 6.4 eV, 2.6 at 10.3 eV and 2.7 at 11.2 eV."]}, "run_times": {"this_property": ["HSE06 single point with band energies (28 atoms, 16 k-points, bands at 4 k-points, spin-polarised): 83 s on 16 vCPUs (Intel Xeon).", "r²SCAN+U single point with independent-particle optics, 2 runs (28 atoms, 120 k-points, spin-polarised): 56 s (1 k-point for the optics, 65 empty bands) and 18 min (93 empty bands, k·p interpolation between the k-points) on 16 vCPUs (AMD EPYC).", "Together these used 5.4 vCPU-hours."]}}